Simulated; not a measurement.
{"formula": "Mg4Te3S", "space_group": "Pmn2_1", "property": "second-order optical susceptibility", "method": {"name": "r²SCAN perturbation theory to third order, for the electrons at low frequency with the ions held, on the structure from r²SCAN+rVV10", "program": "The DFT code, with our own scripts for the figures over directions", "known_error": "In our tests on 17 crystals with gaps over 1.5 eV in r²SCAN, a main entry was typically 15% from the one measured with infrared light and at worst 3 times it, in NaNO₂, and small entries were far rougher."}, "notes": ["The response has local fields but no excitons, and keeps r²SCAN's own gap, which is about 3.1 eV on its k-mesh, though a mesh can miss the band edges.", "d is half of χ⁽²⁾, in Voigt's notation with x, y and z along a, b and c. Symmetry, and Kleinman's at low frequency, gives the entries that aren't listed, and all change sign in the inverted crystal.", "A powder's d is Kurtz and Perry's root mean square over orientations, which ignores phase matching. The largest d is a size, without its sign.", "Miller's ratio is the powder's d over the cube of the mean linear susceptibility.", "The values leave out spin–orbit coupling.", "The remaining notes are on the crystal's structure and ground state.", "The gap in r²SCAN+rVV10 is typically 20 to 30% too narrow, by our tests.", "With spin–orbit coupling a gap in r²SCAN+rVV10 is usually too narrow, so it needn't be nearer the real one than the gap without."], "caution": "The crystal's structure or ground state is in some doubt; see the notes after the results.", "values": {"powder_d_pm_per_V": 2.93, "largest_d_with_pump_and_harmonic_polarised_alike_pm_per_V": 4.15, "light_polarised_for_that_d": "along c", "d_pm_per_V": {"d33": -4.15, "d32": 3.04, "d31": 2.92}, "refractive_indices_for_light_polarised": {"along a": 2.173, "along b": 2.178, "along c": 2.203}, "miller_ratio_pm_per_V": 0.055}, "structure": {"cell": {"a": 8.837, "b": 7.648, "c": 7.172}, "sites": [["Mg", "2a", 0, 0.1335, 0], ["Mg", "2a", 0, 0.8259, 0.4546], ["Mg", "4b", 0.2308, 0.6783, 0.0009], ["Te", "2a", 0, 0.1581, 0.6114], ["Te", "4b", 0.2481, 0.3301, 0.1127], ["S", "2a", 0, 0.8285, 0.1112]], "relaxed_in": "r²SCAN+rVV10", "starting_structure": "a calculated one from the Alexandria database"}, "ground_state": {"method": "r²SCAN+rVV10", "program": "dft", "energy_above_hull_meV_per_atom": 28, "magnetic_order": "none"}, "notes_on_the_results": {"notes": ["The remaining notes are on the crystal's structure and ground state.", "Learned potentials relaxed some other structures of this formula and put them higher, and DFT didn't calculate them, so one may still be lower."]}, "run_times": {"this_property": ["r²SCAN DFPT Raman tensors and χ⁽²⁾ with their ground state (16 atoms, 12 k-points, 100-point k-mesh for the density and further k-points of its own for the field's response): 5.6 min on 16 vCPUs (AMD EPYC)."]}}